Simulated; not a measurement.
{"formula": "BaPdCu5P2", "space_group": "P4/mmm", "property": "orbital make-up of the electronic states", "method": {"name": "r²SCAN, with Löwdin's projections of the states", "program": "our DFT code", "known_error": "In our tests on 61 crystals, our DFT code and VASP agreed within 0.05 eV on a centre and 1 point on a share nine times in ten, but another choice of orbitals often changes a share by 10 to 60% of itself, and typically moves a centre by 0.1 eV, or by 0.3 for an early metal's d and 0.7 for a metal's p."}, "notes": ["Our DFT code projects the states on free atoms' orbitals, made orthogonal by Löwdin's method, and our own script averages over energy, so counts and shares are approximate.", "A shell's centre is the mean energy of the middle 80% of its filled states, over all its element's atoms, and its marks are the means around their 10% and 90% points. Its count includes its share of the bonds, so a formally empty shell has one too.", "Energies are from the Fermi level, and states are counted down to −12 eV, or −17 for Ba 5p and P 3p. A shell may have gaps between its marks, so its centre is a mean and needn't be a level. Weight in a distant band can pull a mark far out, and the centre too.", "Densities of states are of both spins, and are converged to about 5%, except beside narrow peaks and in dips. Those at the Fermi level are averaged over about 0.1 eV, so beside a steep edge they take in its tail.", "The rest of the states lies in shells that aren't named, such as most elements' outer s, or in no orbital, as between the atoms. Most metals' empty p shells aren't projected on, so their neighbours' counts and shares take in part of that weight.", "The empty d shell of Ba is projected on for the shares, and not for the counts.", "The d shell of Ba is wide enough to take in part of the neighbours' states, so its weight at the Fermi level can be too high.", "These states are calculated without spin–orbit coupling, which would split Ba 5p."], "values": {"filled_shells": {"Ba 5p": {"electrons_per_atom": 6.0, "centre_eV": -13.78, "lower_mark_eV": -14.1, "upper_mark_eV": -13.0}, "Pd 4d": {"electrons_per_atom": 9.6, "centre_eV": -2.46, "lower_mark_eV": -4.4, "upper_mark_eV": -0.9}, "Cu 3d": {"electrons_per_atom": 9.8, "centre_eV": -3.02, "lower_mark_eV": -4.5, "upper_mark_eV": -1.6}, "P 3p": {"electrons_per_atom": 4.4, "centre_eV": -3.66, "lower_mark_eV": -6.0, "upper_mark_eV": -0.6}}, "states_at_the_fermi_level_per_eV_per_atom": 0.36, "mean_states_per_eV_per_atom_in_ranges_from_the_fermi_level": {"−1.5 to 0 eV": 0.74, "−0.3 to 0 eV": 0.43, "0 to 0.3 eV": 0.22, "0 to 1.5 eV": 0.25}, "shares_at_the_fermi_level_percent": {"P 3p": 33, "Cu 3d": 30, "Pd 4d": 9, "Ba 5d": 7, "the rest": 21}, "states_at_the_fermi_level_per_eV_per_atom_of_its_element": {"Ba 5d": 0.24, "Pd 4d": 0.3, "Cu 3d": 0.2, "P 3p": 0.53}}, "structure": {"cell": {"a": 4.165, "c": 8.604}, "sites": [["Ba", "1a", 0, 0, 0], ["Pd", "1b", 0, 0, 0.5], ["Cu", "1d", 0.5, 0.5, 0.5], ["Cu", "4i", 0, 0.5, 0.3229], ["P", "2h", 0.5, 0.5, 0.215]], "relaxed_in": "r²SCAN", "starting_structure": "a calculated one, made by putting other elements into a structure from the Materials Project or the Crystallography Open Database and relaxing it with the learned potential PET-OMat"}, "ground_state": {"method": "r²SCAN", "program": "our DFT code", "energy_above_hull_meV_per_atom": 37, "magnetic_order": "none"}, "notes_on_the_results": {"notes": ["Within 1.5 eV of the Fermi level the density of states, per eV and atom and averaged over about 0.1 eV, is highest (1.55) at −1.35 eV. It stays above half of that from −2.03 to −1.12 eV, which reaches beyond those 1.5 eV. Within 1.5 eV of the Fermi level it is lowest (0.19) at +0.25 eV."]}, "run_times": {"this_property": ["Our DFT code, r²SCAN single point with density of states, 2 runs (9 atoms, 324 k-points, 2,048-point k-mesh for the density of states): 16 to 18 s each on 16 vCPUs (AMD EPYC).", "Of these, the runs added for the analysis of the shells (methods run: r²SCAN) used 4.8 vCPU-minutes.", "Of these, the runs added for the analysis of the Fermi level (methods run: r²SCAN) used 4.3 vCPU-minutes.", "A calculation may also rest on runs that weren't added for it."]}}